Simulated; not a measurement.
{"fragment": "I", "formula": "I", "covered_by": "I*, 9 in the cell, or 6.6 a nm²", "face": "C54-TiSi₂(111)", "about": "Part of a network of reactions for the thermal atomic layer deposition of TiSi2 on itself. The slab was cut from the crystal at rev-vdW-DF2's lattice (a = 4.805, b = 8.267, c = 8.541 Å), and is 6.9 Å thick, with its lowest 42% of atoms held and Si outermost. In rev-vdW-DF2 it had the lowest surface energy of 26 endings of 9 low-index faces that aren't polar, each in its smallest cell, at chemical potentials midway between those of the film's equilibria with its two neighbouring solids. In rev-vdW-DF2's tests of this slab with Cl, CO and an adatom, a finer k-mesh than the energies' moved an energy of adsorption by up to 0.01 eV (1.1%), a wider cell (where the site was the same) by 0.006 eV (0.5%), and more held layers by 0.04 eV (3.5%), where the percentages are of those energies' mean size. The film is taken to be this form of the crystal, though it may grow in another, or be amorphous.", "method": "Plane-wave PAW DFT in our DFT code. rev-vdW-DF2 made the structures and vibrations, from starts that learned potentials proposed, and r²SCAN+rVV10, optB88-vdW and RPBE are single points on those structures. optB88-vdW is close kin to rev-vdW-DF2, so their agreement shows little. RPBE has no dispersion, so it binds large fragments too weakly, to the slab and to each other. A star marks what is adsorbed. Energies are electronic, with no zero-point energy unless they say so. PET-MAD ran with D3 dispersion. The slab is Ti24Si48, with its lowest 30 atoms held, in a cell of 1.36 nm² by 22.5 Å, with a dipole correction. Its k-mesh is 2×2 shifted for structures and 3×3 for energies, which are extrapolated from a Gaussian smearing of 0.2 eV. Each energy had a search for lower electronic states. rev-vdW-DF2's also tested for a magnet, and the other methods have spin only where it found one. In a bond or a structure the slab's atoms are marked (s) and the layer's (l), and z is from the slab's highest atom under the layer alone. Atoms count as bonded within 1.22 times the sum of their covalent radii plus 0.1 Å, and hollows of different stacking aren't told apart. Wavenumbers are with the slab held still, so by the reduced mass the stretch of a bond to one of its atoms is too low, by up to about half where that atom is much the lighter. The layer is held still too, so the stretch of a heavy atom's bond to one of its light atoms can be several times too low. The layer's copies are spectators, and whatever the equation names is added to them. Every structure has that same count, which stay whole on the slab but are arranged anew, and its energy is taken against the layer alone, as its own search arranged it, which needn't be the lowest way. What is added can squeeze the spectators into the rest of a small cell, which can cost more than on a wide face at this coverage. Only a metal atom that is added, bare or in a complex, may bond to spectators, and not if one of its ligands is their like. Any other bond to one counts as another species, and so as another step. Whether such a layer would form, or last at a process's temperature, isn't tested here.", "the_layer_alone_in_rev-vdW-DF2": {"copies_by_their_bonds": {"I to 1 Si and 1 Ti": 6, "I to 1 Si": 2, "I to 1 Si and 2 Ti": 1}, "it_rebuilds_the_face": "It moves atoms of the slab by up to about 1.2 Å."}, "known_errors": ["Against 9 binding energies of H, O and small molecules on Ru, Rh and Ir, derived from measurements, the mean absolute error was 0.33 eV (29% of the mean size) in rev-vdW-DF2, 0.49 (43%) in r²SCAN+rVV10, 0.33 (29%) in optB88-vdW and 0.29 (25%) in RPBE. In rev-vdW-DF2, all of them were too strong. RPBE's error is mostly that of NH₃ and two alkanes, which it binds too weakly or not at all. In rev-vdW-DF2, 7 differences between them of over 0.2 eV (0.61 on average) were 25% off, and 100% had the right sign. So rev-vdW-DF2 missed our pass mark (0.2 eV and 25%, with differences under 50% off and 85% right in sign). Trends between faces are barely tested. No measured case had a halogen, a precursor or a large ligand, or was on Mo or a compound.", "That check is of clean faces. Among spectators only two values were checked, water's binding among O on Ru and CO's barrier to burning among O on Rh (with 0.44 of a layer, against the measured 0.5), and the mean absolute error was 0.18 eV (20% of the mean size) in rev-vdW-DF2, 0.33 (37%) in r²SCAN+rVV10, 0.18 (21%) in optB88-vdW and 0.27 (30%) in RPBE. These are too few for a pass.", "A lower arrangement may exist. A fragment that is no step's reactant has seldom had such a start.", "Of 161 random states and tops on covered faces, a search twice as long from another seed found one lower by over 0.1 eV for 29 (18%), by 1.12 eV at most, and only a higher one for 25. It found one for 1 of the 2 that had none.", "In 14 random cases with no spin in the narrower cells, VASP's r²SCAN+rVV10 gave the saddles' heights over their two ends within 0.008 eV of this program's on average (1.0% of their mean size), and 0.04 eV at worst."], "search": "The learned potential PET-MAD relaxed 124 starts, and then 64 changes to the lowest. Some were set aside, as one of the slab's atoms left its site (28 starts); two spectators came within bonding distance (16 starts); it bonded to a spectator (13 starts); a spectator rose out of contact with the slab (1 start). Another learned potential relaxed the lowest again. DFT relaxed 5 of the proposed structures.", "reaction": "I(g) → I*", "its_energy_eV": {"covered": {"rev-vdW-DF2": -1.6, "r²SCAN+rVV10": -1.52, "optB88-vdW": -1.57, "RPBE": -0.77, "range": "0.83 eV, 61% of their mean size (0.08 eV without RPBE)", "signs": "agree"}, "clean": {"rev-vdW-DF2": -2.46, "r²SCAN+rVV10": -2.45, "optB88-vdW": -2.44, "RPBE": -1.97}}, "rise_from_the_clean_face_eV": {"rev-vdW-DF2": 0.86, "r²SCAN+rVV10": 0.94, "optB88-vdW": 0.87, "RPBE": 1.2, "range": "0.34 eV, 35% of their mean size (0.08 eV without RPBE)", "signs": "agree"}, "in_rev-vdW-DF2": {"bonded": "I to 2 Si and 2 Ti", "bonded_on_the_clean_face": "I to 1 Si and 1 Ti", "bonds_to_the_slab_Å": {"I1–Si(s)": [2.71, 2.96], "I1–Ti(s)": [2.76, 2.87]}, "bader_charge_e": -0.34, "work_function_eV": {"the_layer_alone": 4.91, "with_it": 4.89}, "wavenumbers_cm-1": "83 102 134", "to_the_nearest_spectators_Å": ["I1–I(l) 3.41", "I1–I(l) 3.69", "I1–I(l) 3.73"], "structure_Å": "I1 0.00 0.00 0.50; Ti(s) 0.34 -1.11 -2.12; Ti(s) 0.10 1.94 -1.46; Si(s) 2.28 0.54 -1.32; Si(s) -2.21 1.53 0.17; I(l) -1.82 -2.75 1.39; I(l) -2.43 1.73 2.67; I(l) 2.72 -2.31 1.59"}, "notes_on_the_results": {"doubts": ["I*, with the layer, moves an atom of the slab by about 1.48 Å, so it doesn't simply lie on the face as that was cut."]}, "run_times": ["a search for a fragment's layers with the learned potential PET-MAD (90 atoms): 1,979 s on 16 vCPUs (AMD EPYC).", "anneals by molecular dynamics, and relaxations with a learned potential, and not DFT, 2 runs (81 to 82 atoms): 85 to 86 s each on one shared H100.", "relaxations with a learned potential, and not DFT, 3 runs (81 to 82 atoms): 1 to 2 s each on one shared H100.", "rev-vdW-DF2 relaxation of a slab in our DFT code, 14 runs (81 to 82 atoms): 59 to 151 s each on 16 vCPUs (AMD EPYC, Intel Xeon).", "rev-vdW-DF2 single point on a slab in our DFT code, with a search for lower electronic states, 5 runs (81 to 82 atoms): 22 to 327 s each on 16 vCPUs (AMD EPYC).", "a search for a fragment's poses with the learned potential PET-MAD (73 atoms): 82 s on 16 vCPUs (AMD EPYC).", "a search for a fragment's poses among spectators with the learned potential PET-MAD (82 atoms): 489 s on 16 vCPUs (AMD EPYC).", "r²SCAN+rVV10 single point on a slab in our DFT code, with a search for lower electronic states, 2 runs (81 to 82 atoms): 129 to 145 s each on 16 vCPUs (AMD EPYC).", "optB88-vdW single point on a slab in our DFT code, with a search for lower electronic states, 2 runs (81 to 82 atoms): 56 to 124 s each on 16 vCPUs (AMD EPYC, Intel Xeon).", "RPBE single point on a slab in our DFT code, with a search for lower electronic states, 2 runs (81 to 82 atoms): 33 to 40 s each on 16 vCPUs (AMD EPYC, Intel Xeon).", "rev-vdW-DF2 force constants of an adsorbate by finite differences in our DFT code (82 atoms): 115 s on 16 vCPUs (AMD EPYC)."]}